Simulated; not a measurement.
{"formula": "AgZnPO4", "space_group": "P2_1", "property": "point defect", "of": {"defect": "Li on Zn's site", "site": ["Zn", "2a", 0.4785, 0.6879, 0.171]}, "method": {"name": "r²SCAN supercell at one k-point, searched from several starting structures in PBEsol, corrected for its size, and set against HSE06's band edges", "program": "VASP 6.6.1, with our DFT code for the band edges and the permittivity, and pydefect 0.10.1 for the correction", "known_error": "Twenty-four acceptors' levels were 0.26 eV from measured ones on average, and mostly too deep, and localised holes were up to 0.8 eV too deep; formation energies were 0.5 eV off for Schottky and Frenkel pairs, nearly all in halides, and a like calculation of neutral oxygen vacancies was 0.8 eV off."}, "notes": ["The remaining notes are on the crystal's structure and ground state.", "r²SCAN puts Cu's and Ag's filled d levels too high, so such a compound's gap is typically 0.8 to 1.5 eV too narrow, and can close."], "caution": "Some of these results are doubtful; see the notes after them.", "values": {"host_band_gap_eV": 3.89, "stable_charges": [0, -1], "further_charges_may_be_stable": true, "transition_levels": [{"charges": "0/-1", "above_valence_band_eV": 1.73, "below_conduction_band_eV": 2.17, "kind": "hole localised at the defect"}], "formation_energy_with_fermi_level_at_valence_band_top_eV": {"0": 0.78, "-1": 2.51}, "formation_energy_with_fermi_level_in_mid_gap_eV": 0.56, "growth_for_these_energies": {"chemical_potentials_from_elements_at_0_K_eV": {"Li": -3.81, "Zn": -2.66}, "in_equilibrium_with": ["elemental Ag", "solid Ag₃PO₄ (structure by analogy)", "solid Zn₃(PO₄)₂ from the Materials Project", "solid Zn₂P₂O₇ from the Materials Project", "solid LiZnPO₄ from the Materials Project"]}, "unpaired_electrons": {"0": 1, "-1": 0}, "capture_of_a_carrier": {"charge_before": 0, "captures": "electron", "zero_phonon_line_eV": 2.17, "relaxation_energy_eV": 1.15, "mean_phonon_energy_meV": 61, "huang_rhys_factor": null, "classical_barrier_to_nonradiative_capture_eV": 0.23, "emission_peak_if_radiative_eV": 1.02, "emission_width_at_300_K_eV": 0.69}}, "structure": {"cell": {"a": 5.009, "b": 8.322, "c": 8.889, "beta": 90.42}, "sites": [["Ag", "2a", 0.0392, 0, -0.0018], ["Ag", "2a", 0.459, 0.0055, 0.5073], ["Zn", "2a", 0.0555, 0.6927, 0.6689], ["Zn", "2a", 0.4785, 0.6879, 0.171], ["P", "2a", 0.0211, 0.3098, 0.6652], ["P", "2a", 0.4368, 0.2979, 0.1655], ["O", "2a", 0.1574, 0.7789, 0.474], ["O", "2a", 0.1641, 0.8195, 0.1967], ["O", "2a", 0.1734, 0.4703, 0.6519], ["O", "2a", 0.2301, 0.1745, 0.6821], ["O", "2a", 0.2565, 0.798, 0.8266], ["O", "2a", 0.3243, 0.2101, 0.3039], ["O", "2a", 0.3289, 0.4717, 0.163], ["O", "2a", 0.3403, 0.2139, 0.0199]], "relaxed_in": "r²SCAN", "starting_structure": "a calculated one from the Alexandria database"}, "ground_state": {"method": "r²SCAN", "program": "our DFT code", "energy_above_hull_meV_per_atom": 9, "magnetic_order": "none"}, "notes_on_the_results": {"notes": ["Charges from +1 to −1 were calculated, in a supercell of 56 atoms whose images lie 9.7 Å apart. There, at one mean-value k-point, away from Γ, VASP relaxed ten defect structures with PBEsol, and then, with r²SCAN, the best at each charge that the defect held. A relaxation stops, often at its first step in the second functional, once it is predicted to gain under 4 meV more in the first or 8 meV in the second, and that gain is counted. One that runs out of steps may have up to 50 meV left. The size correction (after Kumagai and Oba) uses a static permittivity of 8.0 to 8.6 by axis. Of two sites it is on the one that is lowest at a charge of −1, by 0.08 eV in PBEsol. Its other charges were started only there, and on another site its levels may differ.", "Aligned by the mean electrostatic potential, HSE06's valence-band top lies 0.95 eV below r²SCAN's, and its conduction-band bottom 0.48 eV above r²SCAN's, whose gap is 2.46 eV with the supercell's settings. Unless it is said below, a deep level stays put while those edges move, so its depth changes by that edge's shift.", "At the level (0/−1) the hole is localised on a single Ag (one with 4 O neighbours). Its energy is taken from the orbital that it empties, in the distorted cell with that orbital filled, since r²SCAN would spread it out, and moves with the valence-band top from r²SCAN to HSE06. It isn't known whether the defect can turn positive, since no starting structure put a second hole into the first one's distortion.", "At a charge of −1, it has 4 O at 1.91 to 1.98 Å, where Zn had 4 O at 1.95 Å. At a charge of 0 the defect has the localised hole. 73% of its orbital is on one Ag, with 15% in all on two O nearby. The Ag's 4 bonds to O, of 2.28 to 2.59 Å, change by between −0.19 and +0.49 Å. The Ag moves 0.55 Å relative to those neighbours.", "By these energies the crystal can't form from O₂ at 1000 K and 1 bar (−1.10 eV for O), so the growth that needs the least of that gas is taken, whether or not it is the best.", "At a charge of 0 the defect can capture an electron from the conduction-band bottom, which frees 2.17 eV. The atoms then move, by 7.8 amu^½ Å in mass-weighted distance, and give 1.15 eV to phonons, so the emission peaks at 1.02 eV. Of that relaxation, 0.36 eV is the correction for the cell's size, mostly for the ions' polarisation beyond it. The motion and its forces are only those within the cell. By the forces that set off that motion, the phonons' mean energy is 61 meV, and so the Huang–Rhys factor is 19. That makes the band 0.62 eV wide at half its height in the cold, and 0.69 eV at 300 K. The two states' parabolas cross 0.23 eV up, which is the classical barrier to capture without light. Any error in HSE06's gap passes into these energies. Stiff modes rule the phonons' mean energy, and far softer ones the atoms' motion, so that Huang–Rhys factor can't be trusted. In our tests in GaN, this method's emission peaks were 0.15 to 0.9 eV too low.", "By this method a hole also traps itself in the perfect crystal, by 1.08 eV, so no more than the rest of its depth binds it to the defect.", "With the Fermi level less than 1.38 eV below the conduction-band bottom its energy is below zero, so it would form until it had pushed the Fermi level back.", "Only the nearest neighbours are listed, so longer bonds may be left out. HSE06 often makes so wide a gap too narrow, by a few tenths of an eV or, in the widest, by over 2 eV, so levels may lie further from one edge or both than is given, and one just inside the true gap may be missed. The edges' error also passes into the formation energies of charged states, and of those with a shallow or localised carrier.", "The remaining notes are on the crystal's structure and ground state.", "The crystal lies 9 meV per atom above another structure of this formula, a measured one (COD 2228075) in space group P2_1/c."]}, "run_times": {"this_property": ["Our DFT code, r²SCAN single point (28 atoms, 24 k-points): 37 s on 4 vCPUs (Intel Xeon).", "Our DFT code, HSE06 single point with band energies (28 atoms, 45 k-points, bands at 4 k-points): 10 min on 16 vCPUs (Intel Xeon).", "Our DFT code, r²SCAN single point with band energies (28 atoms, 54 k-points, bands at 4 k-points): 16 s on 16 vCPUs (Intel Xeon).", "Our DFT code, r²SCAN DFPT Γ-point phonons, permittivity and Born charges with their ground state (28 atoms, 54 k-points, further k-points of its own for the field's response): 5.4 min on 16 vCPUs (Intel Xeon).", "pydefect, finite-size charge corrections, 16 runs: 2 to 3 s each on 4 vCPUs, summing to 35 s.", "Its runs, timed or not, include those on the perfect crystal, and any on an element, but not those behind its hull of competing phases."]}}